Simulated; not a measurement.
{"formula": "SmCo2Si2", "space_group": "I4/mmm", "property": "Bader charges", "method": {"name": "r²SCAN, with Bader's analysis of the density", "program": "our DFT code", "known_error": "In our tests on ten compounds of lanthanides with 4f in the core, our DFT code's charge on the lanthanide was 0.03 to 0.08 e higher than VASP's, and no other element's differed by more."}, "notes": ["A Bader charge is not an oxidation state: in a salt it's usually smaller, and in an alloy it also counts how the atoms share the space.", "Our own script averages the atoms' charges, and gives any maximum of the density on a bond between two like atoms of a non-metal or metalloid to those atoms.", "Electrons between the atoms, as in an electride, count as an atom's unless the density has a maximum there.", "The remaining notes are on the crystal's structure and ground state.", "Sm is calculated as trivalent, with its 4f electrons held in the core, so their moment and levels are left out. Its PAW file is pslibrary's, regenerated with an added f projector that was set by agreement with VASP."], "values": {"mean_charges_e": {"Sm": 1.56, "Co": -0.59, "Si": -0.18}, "mean_basin_volumes_Å3": {"Sm": 16.8, "Co": 13.7, "Si": 15.2}}, "structure": {"cell": {"a": 3.886, "c": 9.865}, "sites": [["Sm", "2a", 0, 0, 0], ["Co", "4d", 0, 0.5, 0.25], ["Si", "4e", 0, 0, 0.3677]], "relaxed_in": "r²SCAN", "starting_structure": "a calculated one from the Materials Project"}, "ground_state": {"method": "r²SCAN", "program": "our DFT code", "energy_above_hull_meV_per_atom": 0, "magnetic_order_without_4f_moments": "none"}, "run_times": {"this_property": ["Our DFT code, r²SCAN single point with Bader charges (5 atoms, 1,125 k-points): 18 s on 4 vCPUs (AMD EPYC)."]}}